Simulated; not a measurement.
{"step": "NbF5* + Si* → NbF4* + SiF*", "face": "NbSi₂(10-12)", "about": "Part of a network of reactions for the thermal atomic layer deposition of NbSi2 on itself. The slab was cut from the crystal at rev-vdW-DF2's lattice (a = 4.810, c = 6.607 Å), and is 7.6 Å thick, with its lowest 52% of atoms held and Si outermost. In rev-vdW-DF2 it had the lowest surface energy, by only 1 to 3%, of 24 endings of 6 low-index faces that aren't polar, each in its smallest cell, at chemical potentials midway between those of the film's equilibria with its two neighbouring solids. In rev-vdW-DF2's tests of this slab with Cl, CO and an adatom, a finer k-mesh than the energies' moved an energy of adsorption by up to 0.006 eV (0.5%), a wider cell (where the site was the same) by 0.01 eV (1.0%), and more held layers by 0.03 eV (2.5%), where the percentages are of those energies' mean size.", "method": "Plane-wave PAW DFT in our DFT code. rev-vdW-DF2 made the structures and vibrations, from starts that learned potentials proposed, and r²SCAN+rVV10, optB88-vdW and RPBE are single points on those structures. optB88-vdW is close kin to rev-vdW-DF2, so their agreement shows little, and RPBE has no dispersion, so it binds large fragments too weakly. A star marks what is adsorbed. Each fragment is alone in its cell on a clean face, where a film that grows is crowded and rough. Energies are electronic, with no zero-point energy unless they say so. The slab is Nb27Si60, with its lowest 45 atoms held, in a cell of 1.53 nm² by 25 Å, with a dipole correction. Its k-mesh is 2×2 shifted for structures and 3×3 shifted for energies, which are extrapolated from a Gaussian smearing of 0.2 eV. Each energy had a search for lower electronic states. rev-vdW-DF2's also tested for a magnet, and the other methods have spin only where it found one. Wavenumbers are with the slab held still, so by the reduced mass the stretch of a bond to one of its atoms is too low, by up to about half where that atom is much the lighter. Reactants and products are each at their lowest found, and apart, from runs that aren't among those timed here. For a metal complex that any cycle doses, a whole silane, H2, O2, O3 and N2O, that is only among the forms in which it lands from the gas. Atoms count as bonded within 1.22 times the sum of their covalent radii plus 0.1 Å, and hollows of different stacking aren't told apart.", "search": "The learned potential PET-MAD began 18 scans and 40 guesses with the bonds half made, and refined the lowest, which it also tried at 24 other places. Another learned potential climbed from 32 copies of the lowest tops. DFT tried 2 of the lowest paths, and a lower one may exist. Moves between sites and conformers are taken to be faster than the step. One calculator jumped between all these structures, which is the likely cause of any warning on its trajectory's energy.", "known_errors": ["Against 15 barriers of small molecules on Ru, Rh, Ir and NiAl, derived from measurements (three are those of functionals that match molecular beams, one of them RPBE), the mean absolute error was 0.41 eV (46% of the mean size) in rev-vdW-DF2, 0.50 (55%) in r²SCAN+rVV10, 0.35 (39%) in optB88-vdW and 0.16 (18%) in RPBE. On average rev-vdW-DF2 put the 7 from the gas 0.56 eV (77%) too low, the 5 splittings on the surface 0.29 eV (31%) too low and the 3 recombinations 0.28 eV (22%) too high. In rev-vdW-DF2, 29 differences between them of over 0.2 eV (0.87 on average) were 58% off, and 86% had the right sign. So rev-vdW-DF2 missed our pass mark (0.2 eV and 25%, with differences under 50% off and 85% right in sign). RPBE met it. Trends between faces are barely tested. No measured case had a halogen, a precursor or a large ligand, or was on Mo or a silicide.", "In all 26 whole reactions that were checked against tabulated enthalpies (of metal halides, carbonyls and RuO₄), all four methods put the way from the gaseous precursor to the film too far uphill, by a mean 1.6 to 1.9 eV a molecule (47% to 57% of the mean size). Their spread doesn't show this error, and how it's shared among the steps is unknown.", "A random 162 steps were searched again on PET-MAD alone, about three times as hard and from another seed. In rev-vdW-DF2 its top was over 0.1 eV lower (about 14% of a typical barrier) in 24, and that much higher in 11. Only 10 of the lower ones were converged saddles that lead to the products, and those were at most 0.5 eV lower.", "As a test of the program alone, VASP made r²SCAN+rVV10 single points on the same structures for 1099 steps of smaller fragments without spin. Its barriers differed from our DFT code's by a mean 0.004 eV (0.6% of their mean size), and by at most 0.03."], "outcome": "The top is a saddle that was converged on DFT's forces, with a negative curvature along its mode. DFT relaxations from its two sides gave the structures before and after it. Those could stop at 0.05 eV/Å, so either may be a shelf and no true minimum.", "top_above_the_reactants_eV": {"rev-vdW-DF2": 0.63, "r²SCAN+rVV10": 0.82, "optB88-vdW": 0.73, "RPBE": 0.64, "range": "0.19 eV, 27% of their mean size (0.19 eV without RPBE)"}, "reaction_energy_eV": {"rev-vdW-DF2": -1.01, "r²SCAN+rVV10": -0.95, "optB88-vdW": -0.9, "RPBE": -1.53, "range": "0.63 eV, 57% of their mean size (0.11 eV without RPBE)", "signs": "agree"}, "rates": {"about": "By transition-state theory, at kT/h over the highest in free energy of the top and the two sides, with no tunnelling, diffusion or count of equivalent paths. Where two fragments meet, a constant is per site, and is to be multiplied by both coverages. The adsorbate's atoms vibrate harmonically on a rigid slab, with imaginary modes and those under 50 cm⁻¹ raised to that, which understates the entropy of what is loosely bound.", "°C": [200, 300, 400], "forward": {"rev-vdW-DF2_zero_point_change_to_the_top_eV": -0.02, "rev-vdW-DF2_prefactor_over_the_top_at_300_°C_per_s": "6.2e+12", "log10_rate_constant_per_s": {"rev-vdW-DF2": [6.3, 7.4, 8.3], "r²SCAN+rVV10": [4.2, 5.7, 6.8], "optB88-vdW": [5.1, 6.5, 7.4], "RPBE": [6.2, 7.3, 8.2], "range": [2.1, 1.7, 1.5], "range_without_RPBE": [2.1, 1.7, 1.5]}}, "backward": {"rev-vdW-DF2_zero_point_change_to_the_top_eV": -0.03, "rev-vdW-DF2_prefactor_over_the_top_at_300_°C_per_s": "5.5e+11", "log10_rate_constant_per_s": {"rev-vdW-DF2": [-5.4, -2.4, -0.3], "r²SCAN+rVV10": [-6.9, -3.6, -1.3], "optB88-vdW": [-5.3, -2.3, -0.2], "RPBE": [-11.0, -7.0, -4.2], "range": [5.7, 4.7, 4.0], "range_without_RPBE": [1.6, 1.3, 1.1]}}}, "in_rev-vdW-DF2": {"apart": {"NbF5*": "Nb to 2 Nb and 3 Si; F to 1 Si (×3); F to 1 Nb", "Si*": "Si to 1 Nb and 3 Si", "NbF4*": "Nb to 1 Nb and 2 Si; F to 1 Si", "SiF*": "Si to 2 Nb and 3 Si"}, "along_the_path": {"before": {"eV_against_the_top_on_the_structures_mesh": -0.15, "parting_Nb1–F3_Å": 1.89, "forming_F3–Si7_Å": 3.24, "bonded": "Nb to 2 Nb and 2 Si; F to 1 Si; F to 1 Nb (×2); Si to 2 Nb and 3 Si"}, "top": {"eV_against_the_top_on_the_structures_mesh": 0.0, "parting_Nb1–F3_Å": 2.02, "forming_F3–Si7_Å": 2.27, "bonded": "Nb to 2 Nb and 2 Si; F to 1 Si; F to 1 Nb (×2); Si to 2 Nb and 3 Si"}, "after": {"eV_against_the_top_on_the_structures_mesh": -1.06, "parting_Nb1–F3_Å": 4.17, "forming_F3–Si7_Å": 1.61, "bonded": "Nb to 3 Nb and 3 Si; F to 1 Si; F to 1 Nb (×2); Si to 2 Nb and 3 Si"}}, "at_the_top": {"bonds_to_the_slab_Å": {"Nb1–Si(s)": [2.58, 2.75], "Nb1–Nb(s)": [3.21, 3.38], "F2–Si(s)": [1.77], "F4–Nb(s)": [2.23], "F6–Nb(s)": [2.22], "Si7–Si(s)": [2.63, 2.69, 2.88], "Si7–Nb(s)": [2.64, 2.66]}, "own_bonds_Å": {"Nb1–F2": 2.21, "Nb1–F3": 2.02, "Nb1–F4": 2.02, "Nb1–F5": 1.88, "Nb1–F6": 2.04, "F3–Si7": 2.27}, "bader_charge_e": -1.17, "bader_charges_e": {"Nb1": 2.25, "F2": -0.83, "F3": -0.71, "F4": -0.7, "F5": -0.58, "F6": -0.72, "Si7": 0.12}, "work_function_eV": {"clean": 4.98, "with_it": 5.43}, "d_band_centre_of_the_bonded_atoms_when_clean_eV": 0.62, "largest_move_of_a_slab_atom_Å": 0.38, "wavenumbers_cm-1": "132i 66 71 102 120 153 157 188 203 206 211 219 259 284 320 346 393 421 433 468 632", "structure_Å": "Nb1 0.00 0.00 1.43; F2 -1.88 1.16 1.41; F3 -1.33 -1.32 2.20; F4 1.97 -0.42 1.55; F5 0.22 0.36 3.26; F6 0.68 1.90 1.17; Si7 -2.30 -2.94 0.95; Nb(s) 0.94 2.13 -1.03; Nb(s) 2.36 -0.73 -0.63; Si(s) -1.75 1.15 -0.36; Si(s) 0.04 -2.09 -0.08; Nb(s) -2.27 -1.40 -1.23; Nb(s) -0.86 -4.36 -0.74; Si(s) -4.55 -2.52 -0.35; Si(s) -3.16 -5.49 -0.06"}}, "run_times": ["a search for a fragment's poses with the learned potential PET-MAD (93 atoms): 901 s on 16 vCPUs (AMD EPYC).", "a search for a step's saddles with the learned potential PET-MAD (94 atoms): 2,183 s on 16 vCPUs (AMD EPYC).", "rev-vdW-DF2 search for a saddle and its ends in our DFT code, with the learned potential PET-MAD choosing the steps (94 atoms): 771 s on 16 vCPUs (AMD EPYC).", "rev-vdW-DF2 relaxation of a slab in our DFT code (87 atoms): 33 s on 16 vCPUs (AMD EPYC).", "rev-vdW-DF2 single point on a slab in our DFT code, with a search for lower electronic states, 3 runs (87 to 94 atoms): 16 to 273 s each on 16 vCPUs (AMD EPYC).", "r²SCAN+rVV10 single point on a slab in our DFT code, with a search for lower electronic states, 2 runs (87 to 94 atoms): 89 to 232 s each on 16 vCPUs (AMD EPYC, Intel Xeon).", "optB88-vdW single point on a slab in our DFT code, with a search for lower electronic states, 2 runs (87 to 94 atoms): 48 to 68 s each on 16 vCPUs (AMD EPYC).", "RPBE single point on a slab in our DFT code, with a search for lower electronic states, 2 runs (87 to 94 atoms): 24 to 46 s each on 16 vCPUs (AMD EPYC).", "searches for saddles and their ends with a learned potential, and not DFT (94 atoms): 49 s on one shared H100.", "rev-vdW-DF2 force constants of an adsorbate by finite differences in our DFT code, 2 runs (94 atoms): 342 to 456 s each on 16 vCPUs (AMD EPYC)."]}